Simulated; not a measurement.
{"formula": "BaAl4Sb2O12", "space_group": "I4/m", "property": "lattice thermal conductivity", "of": {"temperature_K": 600}, "method": {"name": "the phonons' Boltzmann equation with three-phonon, four-phonon and isotope scattering, and wave-like tunnelling between branches, on forces from r²SCAN", "program": "The DFT code, phono3py 4.13 and FourPhonon 1.3, with our own scripts for the force constants", "known_error": "In our test of r²SCAN near 300 K on 44 crystals that are bonded in three dimensions, it lay typically 13% above single crystals' measured values and 50% above polycrystals', and one in ten was off by a factor of 2."}, "notes": ["The crystal is taken as perfectly ordered, and any mixing of its elements on one kind of site, as in a solid solution, would usually lower the conductivity, and greatly if their masses differ widely.", "The conductivity is a mean over directions, for the perfect lattice as it is at 0 K, whether or not that survives to this temperature.", "The force constants were fitted to the forces in 38 randomly displaced supercells, with Born charges found by perturbation theory with r²SCAN.", "The strongest bonds set the cubic forces' share, which says little of a loosely held atom.", "The carriers' medians are weighted by the heat that each mode carries, and that of the free path needn't be the product of the other two. These medians follow whichever modes still carry the heat, so more scattering can raise them.", "Branches are counted from the lowest at each wavevector.", "The phonons' mesh has 90 wavevectors, and a listed mode's share of the heat is that of all its equivalent wavevectors together. The modes nearest Γ also stand for the longer waves that the mesh misses, so their shares, and those of the lowest frequencies, depend on the mesh.", "Tunnelling between branches is in the conductivity, and is left out of the shares of the heat and of the medians.", "The grains' walls are taken to scatter every phonon. The values by axis within one grain have the bulk crystal's tunnelling.", "Wavevectors q are in the reciprocal axes of the conventional cell.", "The values leave out spin–orbit coupling.", "The remaining notes are on the crystal's structure and ground state.", "The gap in r²SCAN is typically 20 to 30% too narrow, by our tests."], "values": {"conductivity_W_per_m_K": 4.1, "conductivity_by_axis_W_per_m_K": {"a": 3.8, "b": 3.8, "c": 4.8}, "isotopically_pure_conductivity_W_per_m_K": 4.1, "conductivity_in_100_nm_grains_W_per_m_K": 3.2, "conductivity_by_axis_within_one_100_nm_grain_W_per_m_K": {"a": 2.9, "b": 2.9, "c": 4.0}, "frequency_below_which_heat_is_carried_in_100_nm_grains_cm-1": {"50%": 92, "90%": 349}, "percent_of_heat_by_the_lowest_three_branches_in_100_nm_grains": 45, "lattice_thermal_diffusivity_mm2_per_s": 1.2, "isochoric_heat_capacity_MJ_per_m3_K": 3.3, "heat_carriers": {"median_free_path_nm": 21, "median_speed_km_per_s": 3.1, "median_lifetime_ps": 9.0, "percent_of_heat_capacity_that_carries_half_the_heat": 0.5}, "frequency_below_which_heat_is_carried_cm-1": {"50%": 71, "90%": 297}, "percent_of_heat_by_frequency_cm-1": {"0 to 50": 34, "50 to 100": 29, "100 to 150": 15, "150 to 200": 8, "200 to 250": 2, "250 to 300": 2, "300 to 350": 3, "350 to 400": 3, "over 400": 5}, "percent_of_heat_by_branch": {"1": 31, "2": 14, "3": 12, "4": 1, "5": 3, "6": 1, "7 to 114": 38}, "modes_that_carry_the_most_heat": [{"branch": 1, "at": "q = (1/3, 0, 0)", "equivalent_wavevectors": 4, "frequency_cm-1": 42, "speed_km_per_s": 4.9, "lifetime_ps": 17, "percent_of_heat": 11.4}, {"branch": 3, "at": "q = (1/3, 0, 0)", "equivalent_wavevectors": 4, "frequency_cm-1": 71, "speed_km_per_s": 5.9, "lifetime_ps": 9.0, "percent_of_heat": 8.6}, {"branch": 1, "at": "q = (1/3, 0, 1/5)", "equivalent_wavevectors": 8, "frequency_cm-1": 50, "speed_km_per_s": 3.6, "lifetime_ps": 13, "percent_of_heat": 7.1}, {"branch": 1, "at": "q = (1/3, 1/3, 0)", "equivalent_wavevectors": 4, "frequency_cm-1": 48, "speed_km_per_s": 4.2, "lifetime_ps": 12, "percent_of_heat": 4.6}, {"branch": 1, "at": "q = (0, 0, 1/5)", "equivalent_wavevectors": 2, "frequency_cm-1": 32, "speed_km_per_s": 4.0, "lifetime_ps": 28, "percent_of_heat": 3.6}, {"branch": 2, "at": "q = (0, 0, 1/5)", "equivalent_wavevectors": 2, "frequency_cm-1": 32, "speed_km_per_s": 4.0, "lifetime_ps": 28, "percent_of_heat": 3.6}, {"branch": 2, "at": "q = (1/3, 0, 0)", "equivalent_wavevectors": 4, "frequency_cm-1": 45, "speed_km_per_s": 2.9, "lifetime_ps": 15, "percent_of_heat": 3.5}, {"branch": 1, "at": "q = (1/3, 1/3, 1/5)", "equivalent_wavevectors": 8, "frequency_cm-1": 56, "speed_km_per_s": 3.1, "lifetime_ps": 9.0, "percent_of_heat": 3.2}], "heat_capacity_weighted_anharmonic_linewidth_percent_of_frequency": 2.0, "cubic_forces_at_classical_thermal_displacements_percent_of_harmonic": 16, "four_phonon_percent_of_heat_carrying_phonons_scattering": 7, "tunnelling_percent_of_conductivity": 19}, "structure": {"cell": {"a": 9.88, "c": 8.784}, "sites": [["Ba", "4e", 0, 0, 0.2153], ["Al", "16i", 0.1499, 0.3341, 0.1654], ["Sb", "8h", 0.1628, 0.6495, 0], ["O", "8h", 0.1495, 0.1997, 0], ["O", "8h", 0.1582, 0.4525, 0], ["O", "16i", 0.0382, 0.6688, 0.1743], ["O", "16i", 0.1564, 0.2024, 0.3315]], "relaxed_in": "r²SCAN", "starting_structure": "a calculated one from the Materials Project"}, "ground_state": {"method": "r²SCAN", "program": "dft", "energy_above_hull_meV_per_atom": 0, "magnetic_order": "none"}, "notes_on_the_results": {"notes": ["The conductivity would be 7% higher without four-phonon scattering, and unchanged in the relaxation-time approximation.", "Our own correction for the longest sound waves, which phono3py's mesh samples poorly, gives 16% of the conductivity.", "Tunnelling isn't calculated again for the mean values without four-phonon scattering, with one isotope of each element and in grains, but is held at 0.78 W/(m K).", "By the fitted force constants, the lowest optical mode at Γ is 66 cm⁻¹, moving the atoms mostly along c, with 80% of its kinetic energy on Ba; and the lowest mode of the waves that double the cell, at q = (1/2, 1/2, 0), is 58 cm⁻¹, moving the atoms mostly along c, with 99% of its kinetic energy on Ba.", "A separate calculation of its harmonic spectrum, by frozen waves, found no imaginary mode at its own wavevectors."]}, "run_times": {"this_property": ["Drawing of randomly displaced supercells: 3 s on 4 vCPUs (AMD EPYC).", "r²SCAN single point, 42 runs: from 8 s (114 atoms, 2 k-points) to 85 s (190 atoms, 2×2×2 k-mesh) on 16 vCPUs (AMD EPYC), summing to 15 min.", "r²SCAN DFPT permittivity and Born charges with their ground state (38 atoms, 3×3×3 k-mesh, further k-points of its own for the field's response): 23 s on 16 vCPUs (AMD EPYC).", "phono3py and FourPhonon, phonon Boltzmann transport with three-phonon scattering and randomly sampled four-phonon processes, after a fit of force constants to given forces (38 atoms, 90 three-phonon q-points): 3.9 min on 16 vCPUs (Intel Xeon).", "Together these used 5.2 vCPU-hours."]}}